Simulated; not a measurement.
{"series": "Ru through openings in monolayer 1H-NbS₂", "what_changes": "the opening", "about": "These values are gathered from the members' own records, and the series may have further members that aren't given here. A pair of members is compared in the methods that have both. The methods disagree on it if two put it in opposite orders, each by more than any stated margin, and it's otherwise too close to tell if one is within that margin. Signs are counted likewise. A percentage is null where the mean size is within the margin. Agreement between methods doesn't show that they're right.", "quantities": [{"quantity": "the barrier for one neutral atom to pass through, from where it lands on the upper face (0 where it falls into the opening; a low one can hide a deep trap, as it leaves out the energy to get away), in eV", "methods_and_checks": ["Plane-wave PAW DFT in our DFT code, on a neutral, free-standing sheet. r²SCAN+rVV10 (in TaS₂ and NbS₂, rev-vdW-DF2) relaxed the minima and paths, which the learned potential PET-MAD-S 1.6 proposed, and the other functionals are single points at its structures. The barriers are unchecked, as we found no measured one for a metal's passage through a known opening. Against related measurements, mostly on supported sheets or bulk crystals, r²SCAN+rVV10 missed two of our marks. Taking a top under the free atom's energy plus 0.3 eV as passable, it gave 4 of 5 reported outcomes (3 of them inferred with DFT's help), but not the only one that was blocked, Au at bilayer silica. For K on graphene it gave a binding 46% (0.46 eV) stronger, and a height just over 7% lower, than those on graphite, against marks of 25% and 7%. It met our marks on 6 bond lengths in graphene's holes (1.2% off on average; 4 are EXAFS fits of N-doped carbon powders) and on adatoms' sites and magnetism (5 of 6 right, but not Co's site). The search can miss a lower path or minimum. A second one, with other random starts and twice the effort, moved 5 of 58 random cases' barriers by over 0.1 eV: one down by 0.4 eV (53%), and four up by 8 to 14%. Another learned potential led DFT to a barrier over 0.1 eV lower in 2 of 27 (by 4 to 5%), and to such a deeper minimum in 1 of 28 (by 7% of its binding). Cells about twice as large moved 10 barriers by 0.05 eV on average (1.5% of their mean, but 45% of the smallest), and their binding energies by up to 7%, though the cases that depend most on the k-mesh weren't among them. In 4 cases VASP, on the same structures, differed by up to 0.02 eV in the barrier (at most 8%) and up to 0.13 eV in the binding energy (29% of that one)."], "members": [{"member": "no defect", "note": "A trap lies on the path, out of which the atom has to climb about 2.8 eV in rev-vdW-DF2, more than the barrier from above.", "rev-vdW-DF2": 1.83, "r²SCAN+rVV10": 2.17, "RPBE": 1.91}, {"member": "one S vacancy in the upper face", "note": "A trap lies on the path, out of which the atom has to climb about 1.9 eV in rev-vdW-DF2, more than the barrier from above. On the way from below the atom meets a trap, out of which it has to climb about 1.9 eV in rev-vdW-DF2, more than the barrier from that side.", "rev-vdW-DF2": 1.62, "r²SCAN+rVV10": 1.78, "RPBE": 1.77}, {"member": "two S vacancies, one in each face and as close as they can be", "note": "In rev-vdW-DF2 the cell's moment is 0 μB at the upper landing and 1 at the top, so the barrier assumes that the spin changes freely on the way.", "rev-vdW-DF2": 1.94, "r²SCAN+rVV10": 1.98, "RPBE": 2.11}], "agreement": {"margin": 0.1, "all methods": {"on_each_member's_sign": {"agree": 3, "disagree": 0}, "on_each_pair's_order": {"agree": 2, "disagree": 1}}, "r²SCAN+rVV10 against rev-vdW-DF2": {"on_each_member's_sign": {"agree": 3, "disagree": 0}, "on_each_pair's_order": {"agree": 2, "disagree": 1}, "mean_difference": 0.18, "mean_absolute_difference_as_percent_of_the_mean_size": 10.0, "mean_absolute_difference_in_changes_between_members_as_percent_of_their_mean_size": 93.7}, "RPBE against rev-vdW-DF2": {"on_each_member's_sign": {"agree": 3, "disagree": 0}, "on_each_pair's_order": {"agree": 3, "disagree": 0}, "mean_difference": 0.133, "mean_absolute_difference_as_percent_of_the_mean_size": 7.4, "mean_absolute_difference_in_changes_between_members_as_percent_of_their_mean_size": 28.1}}}, {"quantity": "the atom's binding energy in the deepest minimum that was found at the opening with the sheet's atoms in their places, from the free atom (positive where it binds), in eV", "methods_and_checks": ["Plane-wave PAW DFT in our DFT code, on a neutral, free-standing sheet. r²SCAN+rVV10 (in TaS₂ and NbS₂, rev-vdW-DF2) relaxed the minima and paths, which the learned potential PET-MAD-S 1.6 proposed, and the other functionals are single points at its structures. The barriers are unchecked, as we found no measured one for a metal's passage through a known opening. Against related measurements, mostly on supported sheets or bulk crystals, r²SCAN+rVV10 missed two of our marks. Taking a top under the free atom's energy plus 0.3 eV as passable, it gave 4 of 5 reported outcomes (3 of them inferred with DFT's help), but not the only one that was blocked, Au at bilayer silica. For K on graphene it gave a binding 46% (0.46 eV) stronger, and a height just over 7% lower, than those on graphite, against marks of 25% and 7%. It met our marks on 6 bond lengths in graphene's holes (1.2% off on average; 4 are EXAFS fits of N-doped carbon powders) and on adatoms' sites and magnetism (5 of 6 right, but not Co's site). The search can miss a lower path or minimum. A second one, with other random starts and twice the effort, moved 5 of 58 random cases' barriers by over 0.1 eV: one down by 0.4 eV (53%), and four up by 8 to 14%. Another learned potential led DFT to a barrier over 0.1 eV lower in 2 of 27 (by 4 to 5%), and to such a deeper minimum in 1 of 28 (by 7% of its binding). Cells about twice as large moved 10 barriers by 0.05 eV on average (1.5% of their mean, but 45% of the smallest), and their binding energies by up to 7%, though the cases that depend most on the k-mesh weren't among them. In 4 cases VASP, on the same structures, differed by up to 0.02 eV in the barrier (at most 8%) and up to 0.13 eV in the binding energy (29% of that one)."], "members": [{"member": "no defect", "rev-vdW-DF2": 6.45, "r²SCAN+rVV10": 5.51, "RPBE": 5.3}, {"member": "one S vacancy in the upper face", "rev-vdW-DF2": 5.78, "r²SCAN+rVV10": 5.3, "RPBE": 4.58}, {"member": "two S vacancies, one in each face and as close as they can be", "rev-vdW-DF2": 7.05, "r²SCAN+rVV10": 6.57, "RPBE": 5.8}], "agreement": {"margin": 0.1, "all methods": {"on_each_member's_sign": {"agree": 3, "disagree": 0}, "on_each_pair's_order": {"agree": 3, "disagree": 0}}, "r²SCAN+rVV10 against rev-vdW-DF2": {"on_each_member's_sign": {"agree": 3, "disagree": 0}, "on_each_pair's_order": {"agree": 3, "disagree": 0}, "mean_difference": -0.633, "mean_absolute_difference_as_percent_of_the_mean_size": 9.9, "mean_absolute_difference_in_changes_between_members_as_percent_of_their_mean_size": 36.2}, "RPBE against rev-vdW-DF2": {"on_each_member's_sign": {"agree": 3, "disagree": 0}, "on_each_pair's_order": {"agree": 3, "disagree": 0}, "mean_difference": -1.2, "mean_absolute_difference_as_percent_of_the_mean_size": 18.7, "mean_absolute_difference_in_changes_between_members_as_percent_of_their_mean_size": 7.9}}}]}